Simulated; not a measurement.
{"formula": "FeZrTaO6", "space_group": "P4_2nm", "property": "relaxed structure and formation energy", "method": {"name": "r²SCAN+U (U = 2.5 eV on Fe)", "program": "dft", "known_error": "On oxides and halides with a U in our tests, it missed measured formation enthalpies by 0.03 eV per atom and volumes by 1% on average. Its competing phases and elements may have used any of our builds. Put on one zero, their energies agreed within 0.13 meV per atom in nine of ten, but about one magnetic run in fifty ended in another state."}, "notes": ["A learned potential took the relaxation's first steps, and DFT finished it. No distortion of lower symmetry was looked for, except any that an order of spins or orbitals brings, so the crystal may be unstable against one.", "The values with spin–orbit coupling rest on a further run, with no atom moved and the spins started along c. All the others leave it out.", "The hull is built from a list of measured and predicted phases of these elements, in the same method. Most of those were relaxed by a learned potential and then loosely by DFT, which in a few left the potential's cell as it was.", "The energies of the metals with a U, and of O₂, F₂ and Cl₂, each have a shift that is fitted to measured formation enthalpies.", "A label such as O1 counts that element's sites, in the structure's order.", "Our list of phases has no other structure of this formula, so none was compared.", "Its gap is called direct or indirect in the zone of the magnetic cell, which is twice as large as the crystal's primitive cell and folds its bands.", "In our tests on oxides, the gap in r²SCAN with a U missed measured ones by 0.5 eV on average, and was about as often too wide as too narrow.", "r²SCAN+U can choose the wrong magnetic order, or give one to a crystal that really has none."], "values": {"formation_energy_eV_per_atom": -2.967, "energy_above_hull_meV_per_atom": 41, "band_gap_eV": 2.57, "gap_is_direct": false, "least_direct_gap_eV": 2.62, "density_g_per_cm3": 6.67, "volume_Å3_per_atom": 11.72, "magnetic_order": "antiferromagnetic", "kind_of_order_is_decided_in_this_method": true, "net_moment_μB_per_formula_unit": 0.0, "formation_energy_with_spin_orbit_eV_per_atom": -2.966, "band_gap_with_spin_orbit_eV": 2.55, "dimensions_of_bonding": 3, "is_polar": true, "nearest_neighbours_Å": {"Ta–O": 1.97, "Fe–O": 2.03, "Zr–O": 2.08}, "neighbours": {"Fe": "6 O (2 at 2.03 and 4 at 2.04 Å) [FeO₆ octahedron, angles 78 to 99°]", "Zr": "6 O (2 at 2.08, 2 at 2.09 and 2 at 2.12 Å) [ZrO₆ octahedron, angles 77 to 101°]", "Ta": "6 O (2 at 1.97 and 4 at 2.00 Å) [TaO₆ octahedron, angles 79 to 98°]", "O1": "1 Ta at 2.00 Å, 1 Fe at 2.03 Å and 1 Zr at 2.09 Å", "O2": "1 Ta at 1.97 Å, 1 Fe at 2.04 Å and 1 Zr at 2.12 Å", "O3": "1 Ta at 2.00 Å, 1 Fe at 2.04 Å and 1 Zr at 2.08 Å"}, "shortest_distances_of_other_pairs_Å": {"Fe–Zr": 3.1, "Fe–Ta": 3.12, "Zr–Ta": 3.13}, "lowest_mixture_of_other_formulas": [{"formula": "FeTaO4", "space_group": "P2/c", "share_of_atoms": 0.667, "formation_energy_eV_per_atom": -2.592, "structure_is_from": "the Materials Project"}, {"formula": "ZrO2", "space_group": "P2_1/c", "share_of_atoms": 0.333, "formation_energy_eV_per_atom": -3.841, "structure_is_from": "the Materials Project"}], "energy_above_that_mixture_meV_per_atom": 41}, "structure": {"cell": {"a": 4.749, "c": 9.354}, "sites": [["Fe", "2a", 0, 0, 0], ["Zr", "2a", 0, 0, 0.3316], ["Ta", "2a", 0, 0, 0.666], ["O", "4c", 0.1894, 0.1894, 0.8307], ["O", "4c", 0.1964, 0.1964, 0.5092], ["O", "4c", 0.2026, 0.2026, 0.1631]], "relaxed_in": "r²SCAN+U (U = 2.5 eV on Fe)", "before_relaxation": {"source": "a calculated one from the Alexandria database", "space_group": "P4_2nm", "cell": {"a": 4.83, "c": 9.293}, "sites": [["Fe", "2a", 0, 0, 0], ["Zr", "2a", 0, 0, 0.331], ["Ta", "2a", 0, 0, 0.6649], ["O", "4c", 0.1864, 0.1864, 0.8362], ["O", "4c", 0.1936, 0.1936, 0.5113], ["O", "4c", 0.2013, 0.2013, 0.1621]]}}, "notes_on_the_results": {"notes": ["Through its 6 O, Fe shares edges with 1 Zr and 1 Ta, and corners with 4 Zr and 4 Ta. Through its 6 O, Zr shares edges with 1 Fe and 1 Ta, and corners with 4 Fe and 4 Ta. Through its 6 O, Ta shares edges with 1 Fe and 1 Zr, and corners with 4 Fe and 4 Zr.", "The formation energy is relative to Fe's fitted energy, ω-Zr (not its usual form), bcc Ta and O₂'s fitted energy.", "Occupations of the d shells' natural orbitals, out of 1 for each spin, with U = 2.5 eV on Fe: Fe, majority 1.00 × 2, 0.99 × 3 and minority 0.26, 0.23, 0.09, 0.08, 0.07."]}, "run_times": {"relaxation_and_ground_state": ["The learned potential PET-OMat, first guess at the structure, which DFT may not use (18 atoms): 10 s on 4 vCPUs (AMD EPYC).", "r²SCAN+U single point, 9 runs: from 13 s (18 atoms, 75 k-points, light settings) to 49 s (18 atoms, 192 k-points, spin-polarised) on 4 vCPUs, summing to 3.5 min.", "r²SCAN+U single point, 5 runs (36 atoms, spin-polarised): from 13 s (32 k-points, light settings) to 58 s (96 k-points) on 16 vCPUs, summing to 2.5 min.", "r²SCAN+U relaxation (18 atoms, 75 k-points, spin-polarised, 6 steps): 12 s on 16 vCPUs (AMD EPYC).", "r²SCAN+U single point with band energies, 4 runs (36 atoms, spin-polarised): from 33 s (24 k-points, bands at 13 k-points) to 3.2 min (96 k-points, bands at 74 k-points) on 16 vCPUs, summing to 7.1 min.", "r²SCAN+U+SOC single point with band energies (36 atoms, 24 k-points, bands at 13 k-points): 49 s on 16 vCPUs (AMD EPYC).", "Together these used 3.1 vCPU-hours."]}}